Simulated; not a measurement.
{"formula": "NH6PO4", "space_group": "I-42d", "property": "orbital make-up of the electronic states", "method": {"name": "r²SCAN, with Löwdin's projections of the states", "program": "our DFT code", "known_error": "In our tests on 61 crystals, our DFT code and VASP agreed within 0.05 eV on a centre and 1 point on a share nine times in ten, but another choice of orbitals often changes a share by 10 to 60% of itself, and typically moves a centre by 0.1 eV, or by 0.3 for an early metal's d and 0.7 for a metal's p."}, "notes": ["Our DFT code projects the states on free atoms' orbitals, made orthogonal by Löwdin's method, and our own script averages over energy, so counts and shares are approximate.", "A shell's centre is the mean energy of the middle 80% of its filled states, over all its element's atoms, and its marks are the means around their 10% and 90% points. Its count includes its share of the bonds, so a formally empty shell has one too.", "What a shell has below the lowest energy that is counted, as in the 2s bands of N, O and F, is left out, so its count can be short.", "Energies are from the valence-band top, and states are counted down to −12 eV. A shell may have gaps between its marks, so its centre is a mean and needn't be a level. Weight in a distant band can pull a mark far out, and the centre too.", "The shares of the highest filled and the lowest empty state are means over any states that are degenerate with them. Those within 0.3 eV can differ, since a flatter band nearby can outweigh that state.", "The remaining notes are on the crystal's structure and ground state.", "The gap in r²SCAN is typically 20 to 30% too narrow, by our tests."], "caution": "Some of these results are doubtful; see the notes after them.", "values": {"filled_shells": {"N 2p": {"electrons_per_atom": 4.2, "centre_eV": -6.47, "lower_mark_eV": -6.8, "upper_mark_eV": -4.2}, "H 1s": {"electrons_per_atom": 0.4, "centre_eV": -6.71, "lower_mark_eV": -7.9, "upper_mark_eV": -5.4}, "P 3p": {"electrons_per_atom": 1.1, "centre_eV": -4.73, "lower_mark_eV": -7.2, "upper_mark_eV": -2.3}, "O 2p": {"electrons_per_atom": 5.0, "centre_eV": -2.43, "lower_mark_eV": -6.9, "upper_mark_eV": -0.2}}, "shares_within_0.3_eV_of_the_valence_band_top_percent": {"O 2p": 98, "N 2p": 1, "the rest": 1}, "shares_within_0.3_eV_of_the_conduction_band_bottom_percent": {"H 1s": 49, "O 2p": 2, "the rest": 49}, "shares_of_the_highest_filled_state_percent": {"O 2p": 98, "N 2p": 1, "the rest": 1}, "shares_of_the_lowest_empty_state_percent": {"H 1s": 50, "O 2p": 1, "the rest": 50}}, "structure": {"cell": {"a": 7.371, "c": 7.633}, "sites": [["N", "4a", 0, 0, 0], ["H", "8d", 0.3551, 0.25, 0.125], ["H", "16e", -0.1136, 0.5185, 0.1736], ["P", "4b", 0, 0, 0.5], ["O", "16e", 0.0881, 0.6493, 0.8632]], "relaxed_in": "r²SCAN", "starting_structure": "a calculated one from the Materials Project"}, "ground_state": {"method": "r²SCAN", "program": "our DFT code", "energy_above_hull_meV_per_atom": 6, "magnetic_order": "none"}, "notes_on_the_results": {"notes": ["The rest of the states lies in shells that aren't named, such as most elements' outer s, or in no orbital, as between the atoms. At the conduction-band bottom it is so large that the named shells are a poor description.", "The remaining notes are on the crystal's structure and ground state.", "The crystal lies 6 meV per atom above another structure of this formula, one from the Materials Project in space group Fdd2, made of separate H₂PO₄ and NH₄ groups."]}, "run_times": {"this_property": ["Our DFT code, r²SCAN single point with density of states (24 atoms, 5×5×5 k-mesh, 11×11×11 k-mesh for the density of states): 21 s on 16 vCPUs (AMD EPYC)."]}}